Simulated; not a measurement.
{"formula": "Hf3Ir2Zn", "space_group": "Cmmm", "property": "orbital make-up of the electronic states", "method": {"name": "r²SCAN, with Löwdin's projections of the states", "program": "our DFT code", "known_error": "In our tests on 61 crystals, our DFT code and VASP agreed within 0.05 eV on a centre and 1 point on a share nine times in ten, but another choice of orbitals often changes a share by 10 to 60% of itself, and typically moves a centre by 0.1 eV, or by 0.3 for an early metal's d and 0.7 for a metal's p."}, "notes": ["Our DFT code projects the states on free atoms' orbitals, made orthogonal by Löwdin's method, and our own script averages over energy, so counts and shares are approximate.", "A shell's centre is the mean energy of the middle 80% of its filled states, over all its element's atoms, and its marks are the means around their 10% and 90% points. Its count includes its share of the bonds, so a formally empty shell has one too.", "In our tests against measurement (in arXiv:1505.05245 and arXiv:2007.11150), r²SCAN put the d states of Zn and Cd 1.6 to 3.2 eV too high.", "Energies are from the Fermi level, and states are counted down to −12 eV, or −17 for Hf 5d and Zn 3d. A shell may have gaps between its marks, so its centre is a mean and needn't be a level. Weight in a distant band can pull a mark far out, and the centre too.", "Densities of states are of both spins, and are converged to about 5%, except beside narrow peaks and in dips. Those at the Fermi level are averaged over about 0.1 eV, so beside a steep edge they take in its tail.", "The rest of the states lies in shells that aren't named, such as most elements' outer s, or in no orbital, as between the atoms. Most metals' empty p shells aren't projected on, so their neighbours' counts and shares take in part of that weight.", "These states are calculated without spin–orbit coupling, which would split Hf 5d and Ir 5d."], "values": {"filled_shells": {"Hf 5d": {"electrons_per_atom": 3.1, "centre_eV": -3.26, "lower_mark_eV": -5.9, "upper_mark_eV": -0.7}, "Ir 5d": {"electrons_per_atom": 8.0, "centre_eV": -3.65, "lower_mark_eV": -5.2, "upper_mark_eV": -1.9}, "Zn 3d": {"electrons_per_atom": 9.9, "centre_eV": -7.92, "lower_mark_eV": -8.0, "upper_mark_eV": -7.7}}, "states_at_the_fermi_level_per_eV_per_atom": 0.62, "mean_states_per_eV_per_atom_in_ranges_from_the_fermi_level": {"−1.5 to 0 eV": 0.46, "−0.3 to 0 eV": 0.54, "0 to 0.3 eV": 0.69, "0 to 1.5 eV": 0.95}, "shares_at_the_fermi_level_percent": {"Hf 5d": 54, "Ir 5d": 32, "the rest": 14}, "states_at_the_fermi_level_per_eV_per_atom_of_its_element": {"Hf 5d": 0.66, "Ir 5d": 0.59, "Zn 3d": 0.008}}, "structure": {"cell": {"a": 4.52, "b": 13.539, "c": 3.428}, "sites": [["Hf", "2a", 0, 0, 0], ["Hf", "4i", 0, 0.3314, 0], ["Ir", "4j", 0, 0.1652, 0.5], ["Zn", "2c", 0.5, 0, 0.5]], "relaxed_in": "r²SCAN", "starting_structure": "a calculated one from the Alexandria database"}, "ground_state": {"method": "r²SCAN", "program": "our DFT code", "energy_above_hull_meV_per_atom": 77, "magnetic_order": "none"}, "notes_on_the_results": {"notes": ["Within 1.5 eV of the Fermi level the density of states, per eV and atom and averaged over about 0.1 eV, is highest (1.19) at +0.85 eV. Within 1.5 eV of the Fermi level it is lowest (0.33) at −0.70 eV."]}, "run_times": {"this_property": ["Our DFT code, r²SCAN single point with density of states (6 atoms, 640 k-points, 4,275-point k-mesh for the density of states): 27 s on 16 vCPUs (AMD EPYC)."]}}